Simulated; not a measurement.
{"formula": "Sc7Sb", "space_group": "Fm-3m", "property": "Mössbauer parameters", "of": {"nucleus": "121Sb"}, "method": {"name": "r²SCAN", "program": "dft", "known_error": "In our tests its isomer shifts missed 16 measured ones by 0.5 mm/s on average, and its quadrupole couplings missed 83 measured ones of various elements, three of them Sb's, by 10% in the median."}, "notes": ["The parameters are for atoms at rest. Velocities are for the γ ray of 37.13 keV.", "The hyperfine field rests on the calculated magnetic order, leaves out its orbital and dipolar parts, and isn't given as a value. At Sb in Pd₂MnSb it was 15% too large (Phys. Rev. C 13, OSTI 7362589).", "The isomer shift is against InSb, from the density at the nucleus by a straight line that is fitted to the measured shifts of 16 sites. In our tests that line put InSb itself at +0.47 mm/s, and not at zero. How well it ranks similar crystals hasn't been tested.", "The values leave out spin–orbit coupling.", "The remaining notes are on the crystal's structure and ground state.", "r²SCAN can give a metal moments that are too large, or that the real one lacks, and can choose the wrong order."], "caution": "The crystal's structure or ground state is in some doubt; see the notes after the results.", "structure": {"cell": {"a": 9.15}, "sites": [["Sc", "4a", 0, 0, 0], ["Sc", "24d", 0, 0.25, 0.25], ["Sb", "4b", 0.5, 0.5, 0.5]], "relaxed_in": "r²SCAN", "starting_structure": "a calculated one from the Alexandria database"}, "values": {"sites": {"Sb": {"isomer_shift_mm_per_s": 1.67, "quadrupole_coupling_mm_per_s": 0, "contact_hyperfine_field_T": null}}}, "ground_state": {"method": "r²SCAN", "program": "dft", "energy_above_hull_meV_per_atom": 126, "magnetic_order": "ferromagnetic", "kind_of_order_is_decided_in_this_method": false}, "notes_on_the_results": {"notes": ["At Sb the calculation gives a contact hyperfine field of −8.6 T, counted as positive along the crystal's net spin moment.", "By Löwdin's projections, Sb's valence shell holds 1.60 s and 4.02 p electrons. These counts move charge from anions to cations, so they compare only between sites with like neighbours, and to about 0.03 electron. In a few test crystals an s electron was worth about −19 mm/s of shift, and a p electron +1.", "The remaining notes are on the crystal's structure and ground state.", "The magnetic order is undecided, since the lowest states are too close to rank with confidence."]}, "run_times": {"this_property": ["r²SCAN single point with electric field gradients (8 atoms, 13×13×13 k-mesh, spin-polarised): 20 s on 16 vCPUs (AMD EPYC).", "r²SCAN single point with electric field gradients (8 atoms, 1,024 k-points, spin-polarised): 39 s on 4 vCPUs (AMD EPYC).", "r²SCAN single point (8 atoms, 8×8×8 k-mesh, spin-polarised): 32 s on 4 vCPUs (Intel Xeon).", "Together these used 10 vCPU-minutes."]}}